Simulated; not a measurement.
{"formula": "Al2CS", "space_group": "P-4m2", "property": "infrared spectrum", "method": {"name": "r²SCAN, from the harmonic vibrations at Γ and the Born charges", "program": "dft", "known_error": "In our tests of r²SCAN on 200 measured infrared and Raman lines of 41 crystals, half of the frequencies were within 1.6% and nine in ten within 7%, soft ones worst, but no intensity was compared with a measurement."}, "notes": ["By symmetry, the optical modes are A1, seen in Raman spectra alone; and 2B2 + 3E, seen in both Raman and infrared spectra.", "Only a few kinds of bond are examined in naming a mode's motion, so it may also stretch others.", "The lines are at their harmonic, transverse frequencies. Stability away from Γ wasn't calculated. Intensities are areas, averaged over directions and for a mole of the formula as it's written. A relative one has the largest as 100, and is null where symmetry forbids the line. Brackets give the direction of the field that is absorbed. Only the main shares of the kinetic energy are given."], "caution": "The crystal's structure or ground state is in some doubt; see the notes after the results.", "values": {"infrared_active_lines": 5, "strongest_line_cm-1": 715, "its_intensity_km_per_mol": 2007, "total_intensity_km_per_mol": 3839, "highest_polar_longitudinal_frequency_cm-1": 809, "lines": [{"frequency_cm-1": 237, "symmetry": "E (⊥ c)", "relative_intensity": 0, "raman_active": true, "kinetic_energy": "Al 60%, S 27%"}, {"frequency_cm-1": 356, "symmetry": "E (⊥ c)", "relative_intensity": 24, "raman_active": true, "kinetic_energy": "Al 60%, S 40%"}, {"frequency_cm-1": 396, "symmetry": "B2 (∥ c)", "relative_intensity": 25, "raman_active": true, "kinetic_energy": "S 66%, Al 32%"}, {"frequency_cm-1": 473, "symmetry": "A1", "relative_intensity": null, "raman_active": true, "kinetic_energy": "Al 100%"}, {"frequency_cm-1": 613, "symmetry": "B2 (∥ c)", "relative_intensity": 42, "raman_active": true, "kinetic_energy": "C 86%", "motion": "stretches Al–C"}, {"frequency_cm-1": 715, "symmetry": "E (⊥ c)", "relative_intensity": 100, "raman_active": true, "kinetic_energy": "C 75%, Al 25%", "motion": "stretches Al–C"}]}, "structure": {"cell": {"a": 3.443, "c": 5.131}, "sites": [["Al", "2g", 0, 0.5, 0.1885], ["C", "1a", 0, 0, 0], ["S", "1c", 0.5, 0.5, 0.5]], "relaxed_in": "r²SCAN", "starting_structure": "a calculated one from the Open Quantum Materials Database"}, "ground_state": {"method": "r²SCAN", "program": "dft", "energy_above_hull_meV_per_atom": 48, "magnetic_order": "none"}, "notes_on_the_results": {"notes": ["The Born charges, as means over directions and each element's atoms, are 2.50 for Al, −2.89 for C and −2.11 for S. A line's dipole needn't follow from the mean Born charges, since their principal values run from −2.77 to −1.79 for S.", "The remaining notes are on the crystal's structure and ground state.", "The crystal lies 48 meV per atom above another structure of this formula, one from OQMD in space group I-42d.", "At its size, the gap in r²SCAN is typically 20 to 40% too narrow, by our tests, and can be under half the real one."]}, "run_times": {"this_property": ["r²SCAN DFPT Γ-point phonons, permittivity and Born charges with their ground state (4 atoms, 256 k-points, further k-points of its own for the field's response): 20 s on 4 vCPUs (AMD EPYC)."]}}